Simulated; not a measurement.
{"subject": "Diffusion of one Zn adatom at a B step (with a triangular microfacet) of Zr(0001)", "series": ["Adatoms at a B step (with a triangular microfacet) of Zr(0001), in which the adatom changes", "Zn adatoms at a B step (with a triangular microfacet) of metals' close-packed faces, in which the substrate's metal changes"], "substrate": "The cell has Zr₁₀₈ and one adatom, in 9.55 × 22.64 Å at 90°, and is 26.2 Å high. It was cut from the hcp crystal (a = 3.185 Å in PBEsol, and r²SCAN+rVV10's c/a of 1.589), with close-packed rows along x, and its lowest 54 atoms are held. The slab is the vicinal (1 0 -1 8) face, whose straight steps have no kinks and lie only four or five rows apart. The clean slab was relaxed in each semilocal method, also from one random shake, which found nothing lower by over 0.02 eV. No other reconstruction was tried, whatever the real face does.", "method": {"PBEsol": "Plane-wave PAW in the DFT code, with a cutoff of 420 eV (the middle of a smooth one), 3 × 2 k-points shifted off Γ, Gaussian smearing of 0.15 eV extrapolated to zero, and a dipole correction. Sites and saddles were run without spin, unless a test of each found a lower magnetic state. Each site and saddle is converged to 0.03 eV/Å on DFT's own forces, and each saddle's DFT curvature along its path is negative or nearly zero, unless a doubt says otherwise. Forces had an SCF tolerance of 1e-6 eV an atom, which is looser than the default. Each energy had the default, and the program's search for lower electronic states. In a magnetic slab that search keeps the order of the slab's moments.", "r²SCAN+rVV10": "Converged in the same way at its own lattice constant (+1.5%), with a cutoff of 450 eV. Its points began at PBEsol's, and it had no search of its own for other sites or paths.", "RPBE": "Converged in the same way at its own lattice constant (+2.4%), with a cutoff of 420 eV. Its points began at PBEsol's, and it had no search of its own for other sites or paths.", "search": "The learned potential PET-MAD-S v1.6.0 and then PET-OMAD-S v1.0.0, corrected to this case's 49 PBEsol points, proposed the structures. From 22 unlike places it found 7 sites and traced 7 paths between sites, and 1 exchange with one surface atom, of which DFT followed the lowest if it came within about 0.6 eV of the hops. Every energy here is DFT's, but which sites a saddle joins, and the stability of each point in other directions, rest on that corrected potential.", "left_out": "The energies have no zero-point or thermal part, and no spin–orbit coupling. The cell is neutral, and the surface has no defects but those named."}, "known_errors": ["Against 5 measured barriers along steps, r²SCAN+rVV10's median error is 35% (0.27 eV), and against 10 measured Ehrlich–Schwoebel barriers it is 0.15 eV (120% of their mean size), with 0.68 eV the worst. PBEsol's are 39% and 136%, and RPBE's 30% and 98%. Always guessing the median measured value would err by 18% and 0.05 eV (44%), so both miss our marks. It was noticed afterwards that one measured descent probably counts from a trap at the step's brink. Counted so, r²SCAN+rVV10's median error falls to 0.10 eV (85%), which still misses. Real steps have kinks, at which descent can be easier. On flat faces, mostly of metals, r²SCAN+rVV10's barriers have a median error of 26% against 87 measurements, which misses our mark of 20%.", "Against 26 measured adsorption energies of metal atoms, nearly all on metals, r²SCAN+rVV10's median error is 26% (0.53 eV; always guessing the measured median gives 15%), and it binds too strongly in 21. That misses our mark of 10%.", "A harder search from other starts, begun on another potential, was made for 7 random cases of this sort (1 slower one had not ended, and may do worse). It changed none of 27 barriers by over 0.03 eV, and 1 more had a value in only one of the searches. Rearranged structures are only met by chance, and it met one over 0.1 eV below the usual search's lowest in none of those cases.", "In 4 random cases at steps, one more layer with a finer k-mesh and more vacuum changed barriers by a mean of 0.02 eV (4% of their mean size) and at most 0.05 eV, and adsorption energies by a mean of 0.01 eV (1% or less of their mean size) and at most 0.01 eV. It changed one case's Ehrlich–Schwoebel barriers by more, from +0.09 to -0.06 eV by a hop, and from -0.07 to -0.16 by exchange. Wider terraces weren't tried. "], "meanings": "An adsorption energy is from the clean slab and the free atom, and is negative where the atom binds. The terrace's hop runs along the step, between the first and second rows behind the edge's own. A barrier for descending counts from the lowest site at the brink, or from the terrace's if the brink has none. An Ehrlich–Schwoebel barrier is the descent's saddle less that of the terrace's hop. In an exchange the adatom takes the place of an atom of the edge, and pushes it out to the step's foot. Exchange on the terrace and along the foot isn't covered, though on some (100) faces it is the terrace's easier move.", "doubts": ["Some of these results are doubtful; see the notes after them."], "energies_eV": {"barrier for hopping on the terrace": {"PBEsol": 0.171, "r²SCAN+rVV10": 0.17, "RPBE": 0.165}, "barrier for hopping along the step's foot": {"PBEsol": 0.292, "r²SCAN+rVV10": 0.432, "RPBE": 0.313}, "barrier for descending by a hop": {"PBEsol": 0.636, "r²SCAN+rVV10": 0.696, "RPBE": 0.506}, "Ehrlich–Schwoebel barrier, by a hop": {"PBEsol": 0.543, "r²SCAN+rVV10": 0.493, "RPBE": 0.386}, "barrier for descending by exchange": {"PBEsol": 0.236, "r²SCAN+rVV10": 0.339, "RPBE": 0.386}, "Ehrlich–Schwoebel barrier, by exchange": {"PBEsol": 0.143, "r²SCAN+rVV10": 0.136, "RPBE": 0.265}, "energy at the step's foot, from the terrace": {"PBEsol": -0.417, "r²SCAN+rVV10": -0.557, "RPBE": -0.332}, "adsorption energy at the step's foot": {"PBEsol": -2.195, "r²SCAN+rVV10": -2.334, "RPBE": -1.506}}, "agreement_between_methods": ["The barrier for hopping along the step's foot spans 0.140 eV among these 3 methods, or 41% of their mean size.", "The adsorption energy at the step's foot spans 0.828 eV among these 3 methods, or 41% of their mean size.", "Of descent by a hop and descent by exchange, descent by exchange is lower in PBEsol, r²SCAN+rVV10 and RPBE.", "They agree on the sign of each energy that more than one of them gives."], "rates_per_second": {"about": "At 25, 100, 250 and 400 °C, for crossing one copy of that saddle from the site that its barrier counts from, by transition-state theory with no tunnelling or recrossing. Every method takes PBEsol's prefactors, which treat the adatom alone, on a held slab, as a quantum harmonic oscillator. The prefactors haven't been checked against measurements, and an error of 0.1 eV in a barrier changes a rate 49-fold at 25 °C and 5.6-fold at 400 °C.", "hopping on the terrace": {"prefactor": "2.4e12, 2.4e12, 2.4e12, 2.4e12 (from vibrations of 2.3, 2.3 and 4.1 THz at the site, and 2.3 and 4.0 THz across the saddle)", "note": "The barrier is under 3 kT from 400 °C in PBEsol, r²SCAN+rVV10 and RPBE. The motion is then no longer by separate hops, and the rate is only a scale.", "PBEsol": "3.1e9, 1.2e10, 5.4e10, 1.3e11", "r²SCAN+rVV10": "3.2e9, 1.2e10, 5.5e10, 1.3e11", "RPBE": "3.9e9, 1.4e10, 6.1e10, 1.4e11", "fastest_over_slowest": "1.3, 1.2, 1.1, 1.1"}, "hopping along the step's foot": {"prefactor": "2.0e12, 2.0e12, 2.0e12, 2.0e12 (from vibrations of 2.5, 3.4 and 3.8 THz at the site, and 3.7 and 4.5 THz across the saddle)", "PBEsol": "2.3e7, 2.2e8, 3.0e9, 1.3e10", "r²SCAN+rVV10": "9.8e4, 2.9e6, 1.4e8, 1.1e9", "RPBE": "1.0e7, 1.2e8, 1.9e9, 8.9e9", "fastest_over_slowest": "2.3e2, 78, 22, 11"}, "descending by a hop": {"prefactor": "2.9e12, 2.8e12, 2.8e12, 2.8e12 (from vibrations of 2.2, 2.3 and 4.2 THz at the site, and 2.2 and 3.5 THz across the saddle)", "PBEsol": "5.1e1, 7.3e3, 2.1e6, 4.9e7", "r²SCAN+rVV10": "4.9e0, 1.1e3, 5.6e5, 1.7e7", "RPBE": "8.0e3, 4.2e5, 3.8e7, 4.6e8", "fastest_over_slowest": "1.6e3, 3.7e2, 68, 26"}, "descending by exchange": {"prefactor": "2.4e12, 2.4e12, 2.4e12, 2.4e12 (assumed to be that for hopping on the terrace, so these rates may be tenfold off or more)", "PBEsol": "2.5e8, 1.6e9, 1.3e10, 4.1e10", "r²SCAN+rVV10": "4.5e6, 6.3e7, 1.3e9, 6.9e9", "RPBE": "7.2e5, 1.5e7, 4.6e8, 3.1e9", "fastest_over_slowest": "3.4e2, 1.1e2, 28, 13"}}, "sites_and_saddles_in_PBEsol": {"terrace site": {"nearest_neighbours_A": "2 Zr at 2.79, 1 Zr at 2.80", "distance_beyond_the_edge's_row_A": -4.53, "height_over_the_edge's_row_A": 2.14, "most_displaced_atom_of_the_slab": "Zr, by 0.07 Å", "adatom's_Hirshfeld_moment_muB": 0.0, "change_in_the_work_function_eV": -0.02, "atoms_around_the_adatom_A": "Zn 0.00 0.00 0.00; Zr 1.62 -0.55 -2.20; Zr -1.62 -0.55 -2.20; Zr 0.00 2.29 -1.61; Zr 3.19 2.22 -1.50; Zr -3.19 2.23 -1.50"}, "saddle on the terrace": {"energy_over_the_terrace_site_eV": 0.171, "nearest_neighbours_A": "2 Zr at 2.76, 1 Zr at 2.98", "distance_beyond_the_edge's_row_A": -3.82, "height_over_the_edge's_row_A": 2.16, "most_displaced_atom_of_the_slab": "Zr, by 0.12 Å", "adatom's_Hirshfeld_moment_muB": 0.0, "change_in_the_work_function_eV": -0.02, "adatom's_rough_share_of_the_motion_along_the_path": 0.86, "atoms_around_the_adatom_A": "Zn 0.00 0.00 0.00; Zr -1.28 1.63 -1.82; Zr 0.37 -1.25 -2.44; Zr 1.93 1.51 -1.69; Zr -2.75 -1.21 -2.27; Zr 0.39 4.17 -1.22; Zr 3.54 -1.24 -2.30"}, "site at the brink": {"energy_over_the_terrace_site_eV": 0.078, "nearest_neighbours_A": "1 Zr at 2.77, 2 Zr at 2.80", "distance_beyond_the_edge's_row_A": -1.68, "height_over_the_edge's_row_A": 2.15, "most_displaced_atom_of_the_slab": "Zr, by 0.06 Å", "adatom's_Hirshfeld_moment_muB": 0.0, "change_in_the_work_function_eV": 0.0, "atoms_around_the_adatom_A": "Zn 0.00 0.00 0.00; Zr 0.00 2.18 -1.71; Zr 1.60 -0.49 -2.24; Zr -1.60 -0.49 -2.24; Zr 3.18 2.12 -1.66; Zr -3.19 2.12 -1.66"}, "saddle of the descent by a hop": {"energy_over_the_terrace_site_eV": 0.714, "nearest_neighbours_A": "2 Zr at 2.81", "distance_beyond_the_edge's_row_A": 1.21, "height_over_the_edge's_row_A": 1.94, "most_displaced_atom_of_the_slab": "Zr, by 0.05 Å", "adatom's_Hirshfeld_moment_muB": 0.0, "change_in_the_work_function_eV": 0.0, "adatom's_rough_share_of_the_motion_along_the_path": 0.97, "atoms_around_the_adatom_A": "Zn 0.00 0.00 0.00; Zr -1.60 -0.72 -2.20; Zr 1.60 -0.72 -2.20; Zr 0.00 -3.40 -2.62; Zr 0.00 0.50 -4.34; Zr 1.59 3.13 -3.57; Zr -1.59 3.12 -3.58"}, "saddle of the descent by exchange": {"energy_over_the_terrace_site_eV": 0.314, "nearest_neighbours_A": "1 Zr at 2.66, 2 Zr at 2.80, 1 Zr at 3.20", "distance_beyond_the_edge's_row_A": -1.09, "height_over_the_edge's_row_A": 1.45, "most_displaced_atom_of_the_slab": "Zr, by 1.05 Å, with its neighbours 1 Zn at 2.66, 2 Zr at 2.88, 2 Zr at 2.98, 1 Zr at 3.29, 1 Zr at 3.40 Å", "adatom's_Hirshfeld_moment_muB": 0.0, "change_in_the_work_function_eV": 0.08, "adatom's_rough_share_of_the_motion_along_the_path": 0.33, "atoms_around_the_adatom_A": "Zn 0.00 0.00 0.00; Zr 0.00 2.43 -1.08; Zr 1.66 -1.52 -1.67; Zr -1.66 -1.52 -1.67; Zr 2.71 1.19 -1.20; Zr -2.71 1.20 -1.20; Zr 0.00 0.17 -3.48"}, "site at the step's foot": {"energy_over_the_terrace_site_eV": -0.417, "nearest_neighbours_A": "1 Zr at 2.76, 2 Zr at 2.87, 2 Zr at 2.96", "distance_beyond_the_edge's_row_A": 2.46, "height_over_the_edge's_row_A": -0.22, "most_displaced_atom_of_the_slab": "Zr, by 0.10 Å", "adatom's_Hirshfeld_moment_muB": 0.0, "change_in_the_work_function_eV": 0.07, "atoms_around_the_adatom_A": "Zn 0.00 0.00 0.00; Zr 0.00 -1.22 -2.48; Zr -1.61 1.50 -1.84; Zr 1.61 1.50 -1.84; Zr 1.55 -2.51 -0.28; Zr -1.55 -2.51 -0.28; Zr -3.18 -1.21 -2.43; Zr 3.18 -1.21 -2.43"}, "saddle along the step's foot": {"energy_over_the_terrace_site_eV": -0.125, "nearest_neighbours_A": "1 Zr at 2.67, 1 Zr at 2.75, 2 Zr at 2.90", "distance_beyond_the_edge's_row_A": 2.39, "height_over_the_edge's_row_A": -0.35, "most_displaced_atom_of_the_slab": "Zr, by 0.47 Å", "adatom's_Hirshfeld_moment_muB": 0.0, "change_in_the_work_function_eV": 0.02, "adatom's_rough_share_of_the_motion_along_the_path": 0.89, "atoms_around_the_adatom_A": "Zn 0.00 0.00 0.00; Zr 0.00 1.81 -1.97; Zr 0.00 -2.75 -0.09; Zr -1.55 -1.14 -2.17; Zr 1.55 -1.14 -2.17; Zr -3.13 1.46 -1.54; Zr 3.14 1.46 -1.54; Zr -3.22 -2.47 -0.14; Zr 3.22 -2.47 -0.14"}}, "clean_surface": {"work_function_eV": {"PBEsol": 3.9, "r²SCAN+rVV10": 3.82, "RPBE": 3.65}, "largest_Hirshfeld_moment_of_an_atom_muB": {"PBEsol": 0.0, "r²SCAN+rVV10": 0.97, "RPBE": 0.48}}, "free_atom": {"moment_muB": {"PBEsol": 0.0, "r²SCAN+rVV10": 0.0, "RPBE": 0.0}}, "notes_on_the_results": {"doubts": ["For the terrace site, saddle on the terrace, site at the brink, saddle of the descent by a hop, site at the step's foot, saddle along the step's foot and clean slab, the program warned in RPBE that it couldn't confirm the electronic state as the lowest.", "The clean slab is magnetic in r²SCAN+rVV10 (up to 0.97 μB on an atom) and RPBE (up to 0.48 μB on an atom), but not in PBEsol. That magnetism may be an error of the functional, which its values then carry."]}, "run_times": ["r²SCAN+rVV10 relaxation of a bulk metal in the DFT code (2 atoms): 15 s on 8 vCPUs (AMD EPYC).", "r²SCAN+rVV10 relaxation of a clean slab (108 atoms): 308 s on one H100.", "PBEsol relaxation of a bulk metal in the DFT code (2 atoms): 10 s on 8 vCPUs (AMD EPYC).", "PBEsol relaxation of a clean slab, 2 runs (108 atoms): 24 to 37 s each on one H100.", "search for sites and paths on the learned potential PET-MAD-S v1.6.0 (109 atoms): 916 s on 8 vCPUs (AMD EPYC).", "PBEsol single points that steer the search in the DFT code, 8 runs (109 atoms): 10 to 37 s each on one H100.", "search for sites and paths on the learned potential PET-OMAD-S v1.0.0, corrected to the DFT points so far (109 atoms): 247 s on 16 vCPUs (Intel Xeon).", "search for sites and paths on the learned potential PET-OMAD-S v1.0.0, corrected to the DFT points so far, 3 runs (109 atoms): 206 to 485 s each on 8 vCPUs (AMD EPYC, Intel Xeon).", "PBEsol points that settle a minimum, and its search for lower states, in the DFT code, 4 runs (109 atoms): 40 to 65 s each on one H100.", "PBEsol points that settle a saddle, and its search for lower states, in the DFT code, 4 runs (109 atoms): 43 to 58 s each on one H100.", "PBEsol single point of a clean slab, with the search for lower states, in the DFT code (108 atoms): 32 s on one H100.", "PBEsol states of a free atom in the DFT code (1 atoms): 11 s on 8 vCPUs (AMD EPYC).", "PBEsol single points for the adatom's vibrations in the DFT code, 6 runs (109 atoms): 26 to 35 s each on one H100.", "r²SCAN+rVV10 single point of a clean slab, with the search for lower states, in the DFT code (108 atoms): 64 s on one H100.", "r²SCAN+rVV10 states of a free atom in the DFT code (1 atoms): 23 s on 8 vCPUs (AMD EPYC).", "r²SCAN+rVV10 points that settle a minimum, and its search for lower states, in the DFT code, 3 runs (109 atoms): 85 to 108 s each on one H100.", "r²SCAN+rVV10 points that settle a saddle, and its search for lower states, in the DFT code, 4 runs (109 atoms): 97 to 136 s each on one H100.", "RPBE relaxation of a bulk metal in the DFT code (2 atoms): 9 s on 8 vCPUs (AMD EPYC).", "RPBE relaxation of a clean slab, 2 runs (108 atoms): 90 to 130 s each on one H100.", "RPBE single point of a clean slab, with the search for lower states, in the DFT code (108 atoms): 110 s on one H100.", "RPBE states of a free atom in the DFT code (1 atoms): 7 s on 8 vCPUs (AMD EPYC).", "RPBE points that settle a minimum, and its search for lower states, in the DFT code, 3 runs (109 atoms): 99 to 119 s each on one H100.", "RPBE points that settle a saddle, and its search for lower states, in the DFT code, 4 runs (109 atoms): 103 to 185 s each on one H100."]}